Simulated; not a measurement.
{"title": "an adsorbed RuCl₂ taking Cl from the terrace, and leaving as RuCl₃, on Ru(0001) with 4 Cl on the cell's terrace", "sort": "a metal adatom's uptake of a ligand, and its desorption", "process": "chemical etching, by neutral molecules or atoms in a vacuum, with no ions, light or solvent", "equation": "*RuCl₂ + *Cl → RuCl₃(g)", "notation": "A star marks an atom or group that is bound to the metal, and (g) one molecule in the gas. The adatom is written with every ligand that touches it, whether or not that also touches the terrace.", "surface": "Ru(0001), with one Ru adatom as *RuCl₂, and 4 further Cl on the terrace in each cell (4.0 per nm²). A learned potential relaxed 240 arrangements, and DFT 3 of the lowest that have just those ligands on the adatom, a further Cl near it and a whole terrace. The lowest that kept those ligands and the terrace in DFT is used, and another form may be lower.", "series": [{"series": "A metal's adatom takes a ligand from the terrace and desorbs (the element that it takes: Cl; the atoms of that element that it already has: 2; its other ligands, which are O atoms: 0; the atoms of that element on the cell's terrace: 4)", "what_changes": "the metal and its face", "here": "Ru on Ru(0001)"}, {"series": "A metal's adatom takes a ligand from the terrace and desorbs (the metal and its face: Ru on Ru(0001); the atoms of that element that it already has: 2; its other ligands, which are O atoms: 0; the atoms of that element on the cell's terrace: 4)", "what_changes": "the element that it takes", "here": "Cl"}, {"series": "A metal's adatom takes a ligand from the terrace and desorbs (the metal and its face: Ru on Ru(0001); the element that it takes: Cl; its other ligands, which are O atoms: 0; the atoms of that element on the cell's terrace: 4)", "what_changes": "the atoms of that element that it already has", "here": 2}, {"series": "A metal's adatom takes a ligand from the terrace and desorbs (the metal and its face: Ru on Ru(0001); the element that it takes: Cl; the atoms of that element that it already has: 2; the atoms of that element on the cell's terrace: 4)", "what_changes": "its other ligands, which are O atoms", "here": 0}, {"series": "A metal's adatom takes a ligand from the terrace and desorbs (the metal and its face: Ru on Ru(0001); the element that it takes: Cl; the atoms of that element that it already has: 2; its other ligands, which are O atoms: 0)", "what_changes": "the atoms of that element on the cell's terrace", "here": 4}], "method": {"slab": "The slab was cut from the bulk crystal, with 4 atomic layers. The lowest 2 are held at the bulk's places. For this record DFT relaxed all but the 32 held atoms of the slab's 71 (Ru₆₅Cl₆), in a periodic cell of 10.79 by 10.79 Å at 120° (1.01 nm²) that is 22.5 Å high.", "dft": "Plane-wave PAW DFT, with a cutoff of 510 eV (around which the plane waves fade out), a 3×3 mesh of k-points shifted from Γ by 0.5 and 0.5 of a step, Gaussian smearing of 0.2 eV and a dipole correction. Each gas is one molecule in a box, at the same cutoff. Structures were converged on r²SCAN+rVV10's own forces, to 0.03 eV/Å unless a doubt says otherwise, by our optimiser, in which a learned potential only chooses the next point. Each energy is then a single point with a search for lower electronic states, magnetic ones included. The values in rev-vdW-DF2 and RPBE are such single points on r²SCAN+rVV10's structures, and not those methods' own minima or saddles. RPBE has no dispersion term, so can put a state that dispersion binds, as it does a large adsorbed molecule, far too high.", "search": "Paths were searched with the potential PET-MAD (PET-MAD-S 1.6, learned from r²SCAN without spin), with D3(BJ) added. From 2 choices of reacting atoms it relaxed 379 poses with the bonds half made, tried to climb from 9 of them to saddles, and drove the bonds from 40 other starts, and found 43 paths, repeats included. The choices were of these sorts: with Cl pulled along the terrace; with Cl pulled off the terrace. 5 of the lowest paths were then tried in DFT. The record gives the lowest, preferring those without side reactions. Each saddle has a negative curvature in DFT, and was followed down on both sides. A lower path, or another reaction altogether, may exist. Beside those counts, a second search from 42 new starts, with another learned potential, offered DFT three further paths. The path that is given came from it. A further search with the first potential set a terrace's Cl down all around the group, and pulled it in from 8 places where it came to rest. That gave no path, or none that looked clearly better, for DFT to follow.", "zero_point_terms": "They are harmonic, from the vibrations of 9 atoms at and around the reacting bonds, with all the others held.", "warnings": "The optimiser's points go through the program's interface for dynamics, which can warn of a trajectory's energy whenever the search jumps to an unrelated structure. A real change of electronic state at a given structure shows against its single point, and is then listed as a doubt."}, "known_errors": ["This sort of step hasn't been checked against measurements. In a related check of 14 measured bonds of H, O, Cl and I atoms to metals, r²SCAN+rVV10 overbound by a mean 12% (28% in the four with a halogen), where RPBE erred by 5%.", "In 25 such steps whose site and path were searched again, from other seeds and harder, the barrier moved by a mean 0.09 eV (16%). It fell by 0.1 to 0.2 eV in four, and rose by 0.1 to 0.5 eV in six. ", "Energies are electronic ones, extrapolated to no smearing, with no zero-point, thermal or entropy terms and no spin–orbit coupling. They hold for this slab and coverage, and the slab's size wasn't varied for this case.", "The adatom stands for one that a step edge, an ion or earlier etching has supplied, and the cost of making it isn't included. Real metals often etch through a thicker reacted layer, or as dimers and trimers, which weren't calculated."], "doubts": ["The leaving molecule has an open shell, for which semilocal DFT without spin–orbit coupling is less sure. That bears only on the energies to the gas.", "Some of these results are doubtful; see the notes after them."], "reacting_bonds": {"mechanism_searched": "The adatom binds one more Cl, which may also stay bound to the terrace. The path ends at the adsorbed RuCl₃, if that has a minimum, and the desorption is then given only as an energy.", "bonds_to_form": ["Ru65–Cl68"], "bonds_free_to_break_or_stay": ["Ru56–Cl68", "Ru52–Cl68"]}, "outcome": "One saddle was found on the path. The step's largest rise is from the surface before the step to the products apart. Another ligand's bond also changes on the way, so the path isn't that of this uptake alone. At the path's end the new ligand is on 1 terrace atom.", "values": [{"quantity": "barrier, on a path with further reactions", "definition": "The energy of the saddle less that of the surface before the step.", "eV": {"r²SCAN+rVV10": 0.91, "rev-vdW-DF2": 0.82, "RPBE": 0.9}, "agreement": "The slab's 2 methods with dispersion span 0.09 eV, or 10% of r²SCAN+rVV10's value.", "zero_point_term_to_add_eV": {"r²SCAN+rVV10": -0.03}}, {"quantity": "reverse barrier, with further reactions", "definition": "The energy of the saddle less that of the path's end. It isn't that of the equation as written, since other bonds have changed too (in the path's end, Ru65–Cl66 parted).", "eV": {"r²SCAN+rVV10": 0.51, "rev-vdW-DF2": 0.42, "RPBE": 0.47}, "agreement": "The slab's 2 methods with dispersion span 0.09 eV, or 18% of r²SCAN+rVV10's value.", "zero_point_term_to_add_eV": {"r²SCAN+rVV10": -0.02}}, {"quantity": "largest rise", "definition": "Each method's own largest rise from one state to a later one, between the reactants and the products, among the states that it calculated. In r²SCAN+rVV10 it's from the surface before the step to the products apart.", "eV": {"r²SCAN+rVV10": 5.99, "rev-vdW-DF2": 5.89, "RPBE": 3.76}, "agreement": "The slab's 2 methods with dispersion span 0.10 eV, or 2% of r²SCAN+rVV10's value.", "zero_point_term_to_add_eV": {"r²SCAN+rVV10": -0.05}}, {"quantity": "reaction energy", "definition": "The energy of the products apart less that of the surface before the step. It's negative where the step releases energy. The surface after is the lowest of 3 relaxed forms.", "eV": {"r²SCAN+rVV10": 5.99, "rev-vdW-DF2": 5.89, "RPBE": 3.76}, "agreement": "The slab's 2 methods with dispersion agree on the sign, and span 0.10 eV, or 2% of r²SCAN+rVV10's value. RPBE, without dispersion, has the same sign as r²SCAN+rVV10.", "zero_point_term_to_add_eV": {"r²SCAN+rVV10": -0.05}}, {"quantity": "reaction energy before anything leaves, with further reactions", "definition": "The energy of the path's end less that of the surface before the step. The path's end may not be the adsorbed product's lowest form. It isn't that of the equation as written, since other bonds have changed too (in the path's end, Ru65–Cl66 parted).", "eV": {"r²SCAN+rVV10": 0.4, "rev-vdW-DF2": 0.4, "RPBE": 0.43}, "agreement": "The slab's 2 methods with dispersion agree on the sign, and span 0.00 eV, or 0% of r²SCAN+rVV10's value. RPBE, without dispersion, has the same sign as r²SCAN+rVV10.", "zero_point_term_to_add_eV": {"r²SCAN+rVV10": -0.01}}, {"quantity": "desorption energy of what leaves, with further reactions", "definition": "The energy of the products apart less that of the path's end. It includes the surface's relaxation afterwards, and no barrier to it was searched for. The path's end may not be the adsorbed product's lowest form. It isn't that of the equation as written, since other bonds have changed too (in the path's end, Ru65–Cl66 parted).", "eV": {"r²SCAN+rVV10": 5.6, "rev-vdW-DF2": 5.49, "RPBE": 3.34}, "agreement": "The slab's 2 methods with dispersion agree on the sign, and span 0.11 eV, or 2% of r²SCAN+rVV10's value. RPBE, without dispersion, has the same sign as r²SCAN+rVV10.", "zero_point_term_to_add_eV": {"r²SCAN+rVV10": -0.04}}, {"quantity": "reaction energy to the lowest adsorbed product found", "definition": "The energy of the lowest adsorbed product found, less that of the surface before the step. It came from a later check, which compared the minima that DFT had already met with any new ones that a learned potential proposed and DFT relaxed. No path to it is given. In it the adatom is on 3 terrace atoms, and has Cl at 2.39 Å (on 1 terrace atom), Cl at 2.42 Å (on 1 terrace atom) and Cl at 2.46 Å (on 1 terrace atom).", "eV": {"r²SCAN+rVV10": 0.52, "rev-vdW-DF2": 0.64, "RPBE": 0.58}, "agreement": "The slab's 2 methods with dispersion agree on the sign, and span 0.12 eV, or 23% of r²SCAN+rVV10's value. RPBE, without dispersion, has the same sign as r²SCAN+rVV10."}, {"quantity": "desorption energy from the lowest adsorbed product found", "definition": "The energy of the products apart less that of this adsorbed product. No barrier to it was searched for.", "eV": {"r²SCAN+rVV10": 5.48, "rev-vdW-DF2": 5.25, "RPBE": 3.18}, "agreement": "The slab's 2 methods with dispersion agree on the sign, and span 0.23 eV, or 4% of r²SCAN+rVV10's value. RPBE, without dispersion, has the same sign as r²SCAN+rVV10."}], "notes": ["In the surface after the step the other adsorbed Cl atoms are in the lowest arrangement that was relaxed for this record, so the energies to the gas include their rearranging.", "In rev-vdW-DF2 the atoms' moments differ much from r²SCAN+rVV10's in the saddle.", "In RPBE the atoms' moments differ much from r²SCAN+rVV10's in the saddle."], "states": {"about": "All of these are r²SCAN+rVV10's, unless a key names another method. An atom's number is its place in the cell, and a bonded neighbour is any atom within about 1.3 times the sum of the covalent radii, which at a saddle can be a mere contact. Energies count from the surface before the step, with any arriving gas far away. An imaginary wavenumber is from DFT's curvature along a direction that the optimiser's model gave, so its size is a lower limit. Atoms' moments are Hirshfeld's. Where a molecule has no bound empty level, its LUMO is a state of its box. A d band's centre is taken from 10 eV below the Fermi level to 5 eV above. The dipole is the whole cell's, and is positive where its positive end is on top.", "in_order": [{"state": "the surface before the step", "is": "a minimum", "energy_eV": 0.0, "lengths_Å": {"Ru65–Cl68": 4.23, "Ru56–Cl68": 2.47, "Ru52–Cl68": 2.53}, "bonded_neighbours_Å": {"Ru52": "Cl68 2.53, 9 Ru at 2.56 to 2.75", "Ru56": "Cl68 2.47, 9 Ru at 2.56 to 2.77", "Ru65": "Cl66 2.30, Cl67 2.31, Ru55 2.33, Ru54 2.35, Ru50 2.88, Ru59 3.02", "Cl68": "Ru56 2.47, Ru51 2.49, Ru52 2.53"}, "bader_charges_e": {"Ru52": 0.15, "Ru56": 0.12, "Ru65": 0.41, "Cl68": -0.48}, "work_function_eV": 5.08, "d_band_centres_from_the_fermi_level_eV": {"Ru52": -1.83, "Ru56": -1.87, "Ru65": -1.73}, "dipole_e_Å": 0.01}, {"state": "the path's start", "is": "a minimum", "energy_eV": 0.0, "lengths_Å": {"Ru65–Cl68": 4.23, "Ru56–Cl68": 2.47, "Ru52–Cl68": 2.53}}, {"state": "the saddle", "is": "a saddle", "energy_eV": 0.91, "lengths_Å": {"Ru65–Cl68": 2.57, "Ru56–Cl68": 3.93, "Ru52–Cl68": 4.39}, "angles_deg": {"Ru56–Cl68–Ru65": 82, "Ru52–Cl68–Ru65": 119}, "imaginary_wavenumber_per_cm": 51, "bonded_neighbours_Å": {"Ru52": "Cl69 2.45, 9 Ru at 2.58 to 2.72", "Ru56": "9 Ru at 2.55 to 2.72", "Ru65": "Ru55 2.32, Ru54 2.35, Ru50 2.83, Ru59 3.07, Cl67 2.33, Cl68 2.57, Cl66 2.71", "Cl68": "Ru51 2.43, Ru65 2.57, Ru50 2.66"}, "bader_charges_e": {"Ru52": 0.11, "Ru56": -0.01, "Ru65": 0.45, "Cl68": -0.49}, "moments_muB": {"cell": 0.77, "Ru52": -0.03, "Ru56": -0.05, "Ru65": 0.89, "Cl68": 0.03}, "work_function_eV": 5.14, "dipole_e_Å": -0.02, "other_bonds_since_the_reactants": "Ru49–Cl66, Ru50–Cl68, Ru52–Cl69 and Ru63–Cl69 formed, and Ru49–Cl69 and Ru63–Cl70 parted"}, {"state": "the path's end", "is": "a minimum", "energy_eV": 0.4, "lengths_Å": {"Ru65–Cl68": 2.31, "Ru56–Cl68": 5.12, "Ru52–Cl68": 5.76}, "bonded_neighbours_Å": {"Ru52": "Cl69 2.47, 9 Ru at 2.54 to 2.70", "Ru56": "9 Ru at 2.48 to 2.74", "Ru65": "Ru55 2.30, Ru54 2.38, Ru50 2.87, Ru59 3.01, Cl67 2.31, Cl68 2.31", "Cl68": "Ru65 2.31, Ru50 2.40"}, "bader_charges_e": {"Ru52": 0.13, "Ru56": -0.01, "Ru65": 0.42, "Cl68": -0.47}, "work_function_eV": 5.12, "dipole_e_Å": -0.01, "other_bonds_since_the_reactants": "Ru49–Cl66, Ru50–Cl68, Ru52–Cl69, Ru53–Cl66, Ru54–Cl66 and Ru63–Cl69 formed, and Ru49–Cl69, Ru50–Cl66, Ru51–Cl68, Ru63–Cl70 and Ru65–Cl66 parted"}, {"state": "the surface after the step", "is": "a minimum", "bonded_neighbours_Å": {"Ru52": "9 Ru at 2.55 to 2.71", "Ru56": "9 Ru at 2.56 to 2.69"}, "bader_charges_e": {"Ru52": -0.03, "Ru56": -0.04}, "work_function_eV": 4.97, "dipole_e_Å": 0.09}, {"state": "the leaving gas", "is": "a molecule of RuCl₃", "lengths_Å": {"Ru65–Cl68": 2.17}, "bonded_neighbours_Å": {"Ru65": "Cl68 2.17, Cl66 2.21, Cl67 2.21", "Cl68": "Ru65 2.17"}, "bader_charges_e": {"Ru65": 1.16, "Cl68": -0.32}, "moments_muB": {"molecule": 3.0, "Ru65": 2.24, "Cl68": 0.26, "Cl66": 0.25, "Cl67": 0.25}, "homo_lumo_gap_eV": {"r²SCAN+rVV10": 1.28}}]}, "structures": {"about": "Positions in Å of the reacting groups and the atoms that hold them, with the vacuum along +z. The minima and saddles are r²SCAN+rVV10's. The slab is periodic in its plane, so two bonded atoms may be printed a cell apart.", "the path's start": "Ru49 1.36 0.74 12.31; Ru50 -0.03 3.10 12.39; Ru51 -1.35 5.48 12.26; Ru52 2.73 -1.55 12.28; Ru53 4.03 0.83 12.29; Ru54 2.81 3.01 12.36; Ru55 1.33 5.57 12.33; Ru56 -0.01 7.75 12.29; Ru59 4.05 5.47 12.37; Ru65 1.93 4.26 14.15; Cl66 0.00 3.20 14.80; Cl67 3.78 5.47 14.82; Cl68 -1.30 6.98 14.25", "the saddle": "Ru49 1.37 0.80 12.32; Ru50 -0.08 3.07 12.39; Ru51 -1.32 5.45 12.32; Ru52 2.71 -1.54 12.31; Ru53 4.04 0.79 12.29; Ru54 2.82 3.03 12.34; Ru55 1.33 5.60 12.32; Ru56 0.00 7.77 12.28; Ru59 4.05 5.46 12.36; Ru65 1.85 4.23 14.11; Cl66 0.97 1.69 14.51; Cl67 3.76 5.34 14.81; Cl68 -0.66 4.59 14.50", "the path's end": "Ru49 1.38 0.77 12.30; Ru50 -0.05 3.10 12.38; Ru51 -1.34 5.47 12.27; Ru52 2.71 -1.58 12.28; Ru53 4.03 0.78 12.31; Ru54 2.80 3.01 12.35; Ru55 1.29 5.63 12.34; Ru56 0.00 7.75 12.29; Ru59 4.05 5.46 12.36; Ru65 1.89 4.31 14.12; Cl66 2.73 1.05 14.35; Cl67 3.80 5.39 14.81; Cl68 -0.08 3.28 14.78"}, "notes_on_the_results": {"doubts": ["By the path's end, Ru65–Cl66 parted too. The equation doesn't show that, and the energies include it.", "The single point of the saddle has a force of 0.44 eV/Å, where the run that made its structure had 0.03. That run had no spin, and the single point has moments."]}, "run_times": ["search for an adatom's site with the learned potential PET-MAD and D3(BJ), 2 runs (71 atoms): 375 to 621 s each on 16 vCPUs (AMD EPYC, Intel Xeon).", "r²SCAN+rVV10 relaxation, with the learned potential PET-MAD choosing the steps, 12 runs (67 to 71 atoms): 101 to 1,740 s each on 16 vCPUs (AMD EPYC, AMD EPYC 9755, Intel Xeon).", "r²SCAN+rVV10 single point, with a search for lower electronic states, 15 runs (67 to 71 atoms): 436 to 1,277 s each on 16 vCPUs (AMD EPYC, AMD EPYC 9755, Intel Xeon).", "r²SCAN+rVV10 relaxations of a molecule in the DFT code, from several shapes and spins (4 atoms): 2,438 s on 8 vCPUs (AMD EPYC).", "starts for a second search with the learned potential PET-MAD and D3(BJ), 2 runs (71 atoms): 184 to 298 s each on 8 vCPUs (AMD EPYC).", "searches for saddles and their ends with a learned potential, and not DFT, 2 runs (71 atoms): 16 to 31 s each on one shared H100.", "single points on a second search's paths with the learned potential PET-MAD and D3(BJ), 2 runs (71 atoms): 70 to 99 s each on 4 vCPUs (AMD EPYC, Intel Xeon).", "search for the step's paths with the learned potential PET-MAD and D3(BJ), 2 runs (71 atoms): 813 to 1,582 s each on 16 vCPUs (Intel Xeon).", "r²SCAN+rVV10 search for saddles and their ends in the DFT code, with the learned potential PET-MAD choosing the steps (71 atoms): 2,851 s on 16 vCPUs (AMD EPYC).", "relaxations with the learned potential PET-MAD and D3(BJ) (67 atoms): 364 s on 8 vCPUs (AMD EPYC).", "r²SCAN+rVV10 relaxation of a molecule in the DFT code, with the learned potential PET-MAD choosing the steps, 3 runs (4 atoms): 105 to 306 s each on 8 vCPUs (AMD EPYC).", "r²SCAN+rVV10 single point of a molecule in the DFT code, with a search for lower electronic states, 2 runs (4 atoms): 42 to 47 s each on 8 vCPUs (AMD EPYC).", "rev-vdW-DF2 single point of a molecule in the DFT code, with a search for lower electronic states (4 atoms): 31 s on 8 vCPUs (AMD EPYC).", "RPBE single point of a molecule in the DFT code, with a search for lower electronic states (4 atoms): 25 s on 8 vCPUs (AMD EPYC).", "rev-vdW-DF2 single point, with a search for lower electronic states, 2 runs (71 atoms): 332 to 463 s each on 16 vCPUs (AMD EPYC, AMD EPYC 9755).", "RPBE single point, with a search for lower electronic states, 2 runs (71 atoms): 289 to 415 s each on 16 vCPUs (AMD EPYC, AMD EPYC 9755).", "rev-vdW-DF2 single points on 3 structures in the DFT code, with a search for lower electronic states (71 atoms): 942 s on 16 vCPUs (Intel Xeon 6975P-C).", "RPBE single points on 3 structures in the DFT code, with a search for lower electronic states (71 atoms): 1,590 s on 16 vCPUs (Intel Xeon).", "r²SCAN+rVV10 force constants by finite differences in the DFT code, 4 runs (67 to 71 atoms): 759 to 2,122 s each on 16 vCPUs (AMD EPYC, Intel Xeon).", "r²SCAN+rVV10 force constants by finite differences in the DFT code (4 atoms): 166 s on 8 vCPUs (AMD EPYC).", "search for paths from an adatom's other sides with the learned potential PET-MAD and D3(BJ) (71 atoms): 1,130 s on 16 vCPUs (Intel Xeon)."]}